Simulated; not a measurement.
{"formula": "Na2CaNpCl8", "space_group": "P2/m", "property": "band gap", "method": {"name": "HSE06, without phonons or spin–orbit coupling", "program": "dft", "known_error": "We have no test on such magnets, and in our tests on four magnetic dioxides of actinides HSE06 missed the measured gap by 0.3 eV on average."}, "notes": ["The least direct gap is taken within one spin.", "Spin–orbit coupling, which is left out, splits a partly filled f shell, and may change this gap markedly.", "Coordinates of k are in the reciprocal axes of the conventional cell.", "The remaining notes are on the crystal's structure and ground state.", "A partly filled 5f shell has several states in r²SCAN, and a calculation can end in one that is up to 0.1 eV per atom above the lowest, with another gap and another ranking of the magnetic orders.", "The ground state's moments on neptunium are the spins alone, without the orbital moments that spin–orbit coupling brings. The real moments on neptunium, and their order, may be quite different, or they may vanish.", "r²SCAN puts the filled 5f levels of neptunium too high and the empty ones too low, so the real gap may be much wider than r²SCAN's, as it was by 1.5 to 2 eV in our tests of three dioxides.", "r²SCAN+rVV10 can choose the wrong magnetic order, or give one to a crystal that really has none."], "caution": "The crystal's structure or ground state is in some doubt; see the notes after the results.", "structure": {"cell": {"a": 6.153, "b": 8.247, "c": 6.47, "beta": 92.24}, "sites": [["Na", "2i", 0, 0.2368, 0], ["Ca", "1g", 0.5, 0, 0.5], ["Np", "1h", 0.5, 0.5, 0.5], ["Cl", "2m", 0.2392, 0, 0.1719], ["Cl", "2n", 0.2449, 0.5, 0.171], ["Cl", "4o", 0.2677, 0.2657, 0.6544]], "relaxed_in": "r²SCAN+rVV10", "starting_structure": "a calculated one from the Alexandria database"}, "values": {"band_gap_eV": 3.07, "gap_type": "indirect", "valence_top_at": "zone-boundary point k = (0.5, 0, 0)", "conduction_bottom_at": "zone-boundary point k = (0.5, 0.5, −0.5)", "least_direct_gap_eV": 3.1, "least_direct_gap_at": "zone-boundary point k = (0.5, 0, 0)", "band_gap_with_spin_orbit_eV": null}, "ground_state": {"method": "r²SCAN+rVV10", "program": "dft", "energy_above_hull_meV_per_atom": 37, "band_gap_eV": 1.73, "band_gap_with_spin_orbit_eV": 1.58, "magnetic_order": "ferromagnetic", "kind_of_order_is_decided_in_this_method": false}, "notes_on_the_results": {"notes": ["Both edges belong to the majority spin.", "HSE06 with spin–orbit coupling isn't set up here for magnets. The change that the coupling makes in r²SCAN+rVV10 would leave a gap of 2.92 eV, but what it does to this partly filled shell there needn't hold in HSE06.", "The remaining notes are on the crystal's structure and ground state.", "The magnetic order is undecided, since the states that were compared may fill their orbitals differently."]}, "run_times": {"this_property": ["HSE06 single point with band energies, 2 runs (12 atoms, 24 k-points, bands at 6 k-points, spin-polarised): 2.5 to 6.9 min each on 16 vCPUs.", "PBEsol+U single point, 2 runs (12 atoms, 8 k-points, spin-polarised): 11 s to 1.8 min each on 4 vCPUs (Intel Xeon).", "PBEsol+U search for the lowest filling of the orbitals (12 atoms, 8 k-points, spin-polarised, light settings): 2.5 min on 4 vCPUs (Intel Xeon).", "Together these used 2.8 vCPU-hours."]}}